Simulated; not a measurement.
{"formula": "LiMnP4O12", "space_group": "P1", "property": "band gap", "method": {"name": "HSE06, without phonons or spin–orbit coupling", "program": "dft", "known_error": "In our tests on 44 magnetic insulators of 3d metals, HSE06 missed the measured gap, mostly an edge of absorption, by 0.7 eV on average, and was usually too wide."}, "notes": ["Whether the gap is direct is judged in the zone of the magnetic cell, which is twice as large as the crystal's primitive cell and folds its bands.", "Excitations within a partly filled d shell can absorb light far below this gap.", "The remaining notes are on the crystal's structure and ground state.", "r²SCAN+U can choose the wrong magnetic order, or give one to a crystal that really has none."], "caution": "The crystal's structure or ground state is in some doubt; see the notes after the results.", "structure": {"cell": {"a": 5.175, "b": 6.874, "c": 7.356, "alpha": 97.62, "beta": 102.68, "gamma": 108.95}, "sites": [["Li", "1a", 0.0016, 0.0079, -0.0045], ["Mn", "1a", 0.3671, 0.9891, 0.3842], ["P", "1a", 0.0217, 0.2802, 0.5184], ["P", "1a", 0.0435, 0.7095, 0.6292], ["P", "1a", 0.6937, 0.2695, 0.134], ["P", "1a", 0.7063, 0.6971, 0.2462], ["O", "1a", 0.0053, 0.8191, 0.7993], ["O", "1a", 0.0509, 0.4858, 0.6612], ["O", "1a", 0.2881, 0.2377, 0.5586], ["O", "1a", 0.2958, 0.8097, 0.5569], ["O", "1a", 0.428, 0.1585, 0.1934], ["O", "1a", 0.4412, 0.7402, 0.2005], ["O", "1a", 0.6757, 0.4903, 0.1024], ["O", "1a", 0.7514, 0.1607, 0.9715], ["O", "1a", 0.7593, 0.1027, 0.5211], ["O", "1a", 0.7626, 0.6419, 0.4506], ["O", "1a", 0.9662, 0.3428, 0.3159], ["O", "1a", 0.9699, 0.8724, 0.2346]], "relaxed_in": "r²SCAN+U (U = 1.7 eV on Mn)", "starting_structure": "a calculated one from the Alexandria database"}, "values": {"band_gap_eV": 3.39, "gap_type": "indirect, but nearly direct", "least_direct_gap_eV": 3.4, "sizes_of_the_largest_moments_within_atomic_spheres_μB": {"Mn": 3.32}}, "ground_state": {"method": "r²SCAN+U", "program": "dft", "energy_above_hull_meV_per_atom": 22, "band_gap_eV": 1.77, "magnetic_order": "antiferromagnetic", "kind_of_order_is_decided_in_this_method": false}, "notes_on_the_results": {"notes": ["The remaining notes are on the crystal's structure and ground state.", "Another structure of this formula, one from the Materials Project in space group Pbcn, lies 19 meV per atom below the crystal.", "The magnetic order is undecided, since the lowest states are too close to rank with confidence."]}, "run_times": {"this_property": ["HSE06 single point with band energies (36 atoms, 18 k-points, bands at 6 k-points, spin-polarised): 2.5 min on 16 vCPUs (Intel Xeon)."]}}